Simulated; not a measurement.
{"formula": "YPdBC", "space_group": "P4/nmm", "property": "plasma frequency and Fermi velocity", "method": {"name": "r²SCAN", "program": "The DFT code and BoltzTraP2 26.3.1", "known_error": "In our tests on 28 metals, its plasma frequencies missed the measured ones by 13% in the median and were mostly too high, most of all in the magnets Fe and FeSn, at 1.7 and 2.6 times the measured."}, "notes": ["BoltzTraP2 interpolated the bands from 1176 irreducible k-points. The sums over the Fermi surface are at 300 K, without spin–orbit coupling. The plasma frequency is Drude's, unscreened. All electrons are taken to have one mean free path λ, which isn't calculated. Correlations that make electrons heavier are left out."], "values": {"plasma_frequency_eV": 4.01, "rms_fermi_velocity_1e5_m_per_s": 6.73, "resistivity_times_mean_free_path_1e-16_ohm_m2": 21.3, "lowest_plasma_frequency_eV": 3.96, "highest_plasma_frequency_eV": 4.1, "resistivity_times_mean_free_path_along_best_axis_1e-16_ohm_m2": 19.6, "resistivity_times_mean_free_path_along_worst_axis_1e-16_ohm_m2": 22.2}, "structure": {"origin_choice": 2, "cell": {"a": 3.74, "c": 7.767}, "sites": [["Y", "2c", 0.25, 0.25, 0.3409], ["Pd", "2a", 0.75, 0.25, 0], ["B", "2c", 0.25, 0.25, 0.8384], ["C", "2c", 0.25, 0.25, 0.6493]], "relaxed_in": "r²SCAN", "starting_structure": "a calculated one from the Alexandria database"}, "ground_state": {"method": "r²SCAN", "program": "dft", "energy_above_hull_meV_per_atom": 52, "magnetic_order": "none"}, "notes_on_the_results": {"notes": ["The plasma frequency is 3.96 eV in the ab plane and 4.10 along c, with a root mean square of 4.01. On their own k-mesh, these sums have 0.18 states per eV and atom at the Fermi level.", "The resistivity times λ is 22.2 × 10⁻¹⁶ Ω m² in the ab plane and 19.6 along c, with a harmonic mean of 21.3."]}, "run_times": {"this_property": ["r²SCAN single point with band energies, 2 runs (8 atoms, 432 k-points): 12 s (bands at 75 k-points) and 18 s (bands at 192 k-points) on 4 vCPUs (AMD EPYC).", "r²SCAN single point with band energies, 5 runs (8 atoms, 432 k-points): from 9 s (bands at 320 k-points) to 12 s (bands at 1,176 k-points) on 16 vCPUs (AMD EPYC), summing to 52 s.", "BoltzTraP2, band interpolation and Boltzmann transport, 4 runs (8 atoms, 4 bands): from 6 s (192 irreducible k-points) to 14 s (1,176 irreducible k-points) on 4 vCPUs (AMD EPYC), summing to 33 s.", "Together these used 18 vCPU-minutes."]}}